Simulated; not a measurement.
{"formula": "Ba7In3O2", "space_group": "Cmmm", "property": "Raman spectrum", "method": {"name": "harmonic modes at Γ, from force constants by displacements in r²SCAN", "program": "The DFT code, with our own scripts for the modes and their symmetries", "known_error": "In our tests on 8 metals, half of 23 measured Raman lines were met within 2.1%, but three were 13 to 15% off."}, "notes": ["Only a few kinds of bond are examined in naming a mode's motion, so it may also stretch others.", "The lines' areas aren't calculated.", "Scattering by magnons is left out.", "The k-points can move a metal's low modes far: in our tests a denser mesh raised one by half in one metal, and made a large imaginary one real in another.", "Wavevectors q are in the reciprocal axes of the conventional cell."], "caution": "Some of these results are doubtful; see the notes after them.", "values": {"lines_allowed_by_symmetry": 15, "strongest_line_cm-1": null, "strongest_line_percent_of_area": null, "strongest_line_efficiency_1e-9_per_cm_per_sr": null, "total_efficiency_1e-9_per_cm_per_sr": null, "lines": [{"frequency_cm-1": 32, "symmetry": "B1g", "kinetic_energy_and_motion": "Ba 79%, In 19%"}, {"frequency_cm-1": 37, "symmetry": "B3g", "kinetic_energy_and_motion": "Ba 98%"}, {"frequency_cm-1": 50, "symmetry": "B3g", "kinetic_energy_and_motion": "Ba 78%, In 22%"}, {"frequency_cm-1": 50, "symmetry": "Ag", "kinetic_energy_and_motion": "Ba 98%"}, {"frequency_cm-1": 57, "symmetry": "B1g", "kinetic_energy_and_motion": "Ba 57%, In 43%"}, {"frequency_cm-1": 60, "symmetry": "Ag", "kinetic_energy_and_motion": "Ba 99%"}, {"frequency_cm-1": 76, "symmetry": "B1g", "kinetic_energy_and_motion": "Ba 63%, In 36%"}, {"frequency_cm-1": 79, "symmetry": "Ag", "kinetic_energy_and_motion": "In 92%"}, {"frequency_cm-1": 82, "symmetry": "B3g", "kinetic_energy_and_motion": "In 74%, Ba 25%"}, {"frequency_cm-1": 93, "symmetry": "B3g", "kinetic_energy_and_motion": "Ba 86%; stretches Ba–O"}, {"frequency_cm-1": 102, "symmetry": "B1g", "kinetic_energy_and_motion": "Ba 98%"}, {"frequency_cm-1": 107, "symmetry": "Ag", "kinetic_energy_and_motion": "Ba 94%"}, {"frequency_cm-1": 139, "symmetry": "B3g", "kinetic_energy_and_motion": "O 86%; stretches Ba–O"}, {"frequency_cm-1": 194, "symmetry": "B1g", "kinetic_energy_and_motion": "O 97%; stretches Ba–O"}, {"frequency_cm-1": 250, "symmetry": "Ag", "kinetic_energy_and_motion": "O 99%; stretches Ba–O"}], "optical_modes_by_where_symmetry_allows_them": {"Raman": "5Ag + 5B1g + 5B3g", "infrared": "6B1u + 6B2u + 6B3u"}}, "structure": {"cell": {"a": 5.395, "b": 26.651, "c": 5.594}, "sites": [["Ba", "2a", 0, 0, 0], ["Ba", "4i", 0, 0.2044, 0], ["Ba", "4i", 0, 0.4002, 0], ["Ba", "4j", 0, 0.1065, 0.5], ["In", "2c", 0.5, 0, 0.5], ["In", "4j", 0, 0.2916, 0.5], ["O", "4i", 0, 0.104, 0]], "relaxed_in": "r²SCAN", "starting_structure": "a calculated one from the Alexandria database"}, "ground_state": {"method": "r²SCAN", "program": "dft", "energy_above_hull_meV_per_atom": 8, "magnetic_order": "ferromagnetic", "kind_of_order_is_decided_in_this_method": false}, "notes_on_the_results": {"notes": ["In r²SCAN the crystal has no gap, so any laser would be in resonance.", "Its harmonic spectrum, by frozen waves, has a mode of 20i cm⁻¹ at q = (1/2, 1/2, 1/2), so the crystal may distort at 0 K, and all of this is for the undistorted structure. r²SCAN can invent an imaginary mode in a magnetic metal: in our test it gave a stable ferromagnet (hcp Co) a large one, in two programs.", "The remaining notes are on the crystal's structure and ground state.", "The magnetic order is undecided, since a rougher run with opposed spins, which are slight within the atomic spheres, ended near or below parallel spins and wasn't followed up. DFT often gives a metal weak moments that the real one lacks, so this one's may not be real."]}, "run_times": {"this_property": ["r²SCAN finite-difference Γ-point phonons with their ground state (12 atoms, 270 k-points, spin-polarised): 14 min on 16 vCPUs (AMD EPYC)."]}}